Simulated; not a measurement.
{"formula": "Sr2Cu4InSn3", "space_group": "P-4m2", "property": "plasma frequency and Fermi velocity", "method": {"name": "r²SCAN", "program": "The DFT code and BoltzTraP2 26.3.1", "known_error": "In our tests on 28 metals, its plasma frequencies missed the measured ones by 13% in the median and were mostly too high, most of all in the magnets Fe and FeSn, at 1.7 and 2.6 times the measured."}, "notes": ["BoltzTraP2 interpolated the bands from 594 irreducible k-points. The sums over the Fermi surface are at 300 K, without spin–orbit coupling. The plasma frequency is Drude's, unscreened. All electrons are taken to have one mean free path λ, which isn't calculated. Correlations that make electrons heavier are left out."], "values": {"plasma_frequency_eV": 5.35, "rms_fermi_velocity_1e5_m_per_s": 7.84, "resistivity_times_mean_free_path_1e-16_ohm_m2": 13.9, "lowest_plasma_frequency_eV": 4.8, "highest_plasma_frequency_eV": 5.61, "resistivity_times_mean_free_path_along_best_axis_1e-16_ohm_m2": 12.5, "resistivity_times_mean_free_path_along_worst_axis_1e-16_ohm_m2": 17.9}, "structure": {"cell": {"a": 4.507, "c": 10.833}, "sites": [["Sr", "2g", 0, 0.5, 0.2402], ["Cu", "1a", 0, 0, 0], ["Cu", "1b", 0.5, 0.5, 0], ["Cu", "2g", 0, 0.5, 0.6356], ["In", "1c", 0.5, 0.5, 0.5], ["Sn", "1d", 0, 0, 0.5], ["Sn", "2g", 0, 0.5, 0.8758]], "relaxed_in": "r²SCAN", "starting_structure": "a calculated one from the Alexandria database"}, "ground_state": {"method": "r²SCAN", "program": "dft", "energy_above_hull_meV_per_atom": 28, "magnetic_order": "none"}, "notes_on_the_results": {"notes": ["The plasma frequency is 5.61 eV in the ab plane and 4.80 along c, with a root mean square of 5.35. On their own k-mesh, these sums have 0.39 states per eV and atom at the Fermi level.", "The resistivity times λ is 12.5 × 10⁻¹⁶ Ω m² in the ab plane and 17.9 along c, with a harmonic mean of 13.9."]}, "run_times": {"this_property": ["r²SCAN single point with band energies (10 atoms, 196 k-points, bands at 42 k-points): 29 s on 4 vCPUs (AMD EPYC).", "r²SCAN single point with band energies, 6 runs (10 atoms, 196 k-points): from 14 s (bands at 105 k-points) to 44 s (bands at 320 k-points) on 16 vCPUs (AMD EPYC), summing to 3.0 min.", "BoltzTraP2, band interpolation and Boltzmann transport, 4 runs (10 atoms, 6 bands): from 6 s (42 irreducible k-points) to 11 s (594 irreducible k-points) on 4 vCPUs (AMD EPYC), summing to 33 s.", "Together these used 51 vCPU-minutes."]}}